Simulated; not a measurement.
{"formula": "Ca2Cu2Si3", "space_group": "Cmcm", "property": "Bader charges", "method": {"name": "r²SCAN, with Bader's analysis of the density", "program": "our DFT code", "known_error": "In our tests on over 100 crystals, our DFT code's and VASP's mean charges of an element differed by 0.01 e in the median, and by about 0.3 e at most, in perchlorates, where our DFT code's match a calculation with all the electrons."}, "notes": ["Sites are numbered by element in the order of the structure's list, and are given only where an element's atoms differ by 0.05 e or more.", "A Bader charge is not an oxidation state: in a salt it's usually smaller, and in an alloy it also counts how the atoms share the space.", "Our own script averages the atoms' charges, and gives any maximum of the density on a bond between two like atoms of a non-metal or metalloid to those atoms.", "Electrons between the atoms, as in an electride, count as an atom's unless the density has a maximum there."], "values": {"mean_charges_e": {"Ca": 1.35, "Cu": -0.25, "Si": -0.73}, "charges_of_unlike_sites_e": {"Si1": -0.64, "Si2": -0.78}, "mean_basin_volumes_Å3": {"Ca": 13.0, "Cu": 15.7, "Si": 22.5}}, "structure": {"cell": {"a": 4.256, "b": 17.737, "c": 6.621}, "sites": [["Ca", "4c", 0, 0.0563, 0.25], ["Ca", "4c", 0, 0.8405, 0.25], ["Cu", "8f", 0, 0.313, 0.5616], ["Si", "4c", 0, 0.2255, 0.25], ["Si", "8f", 0, 0.4401, 0.0738]], "relaxed_in": "r²SCAN", "starting_structure": "a calculated one from the Alexandria database"}, "ground_state": {"method": "r²SCAN", "program": "our DFT code", "energy_above_hull_meV_per_atom": 63, "magnetic_order": "none"}, "run_times": {"this_property": ["Our DFT code, r²SCAN single point with Bader charges (14 atoms, 360 k-points): 14 s on 16 vCPUs (AMD EPYC)."]}}